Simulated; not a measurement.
{"formula": "La2Au4Zn3Ge", "space_group": "P-4m2", "property": "optical response and colour of a metal", "method": {"name": "r²SCAN", "program": "dft", "known_error": "In our tests on 21 metals, its reflectance near 633 nm missed the measured one by 4 percentage points in the median, but by 19 to 28 in copper, TiN and AuAl₂, and in an earlier test by 38 in VN."}, "notes": ["The spectrum is that of independent particles, without local fields or spin–orbit coupling. The free electrons' damping isn't calculated, but taken as 0.1 eV. The transitions between bands are smeared by 0.1 eV, and their lifetimes, which would smooth peaks and dips, are left out.", "A reflectance is a flat surface's at normal incidence, and the colour is that of its mirror reflection in daylight. They and ε are means over polarisations. The film is free-standing and has that mean ε, and the sunlight is AM1.5G. The sphere is far smaller than the wavelength, and a value for a range is a mean over photon energy. The dip is the lowest clear local minimum from 390 to 750 nm, and its place is only rough.", "r²SCAN puts the filled d bands of Au too high, so any transitions from them begin too low, in a true metal by some tenths of an eV. r²SCAN misplaces the f levels of La, so the transitions from or to them are unreliable.", "The lowest plasmon is taken as the first energy at which ε₁ rises through zero with an ε₂ under 2, or under 5 if that zero is sharp. The strongest peak of energy loss can lie far higher. Over 8 eV ε₁ often grazes zero, so the plasmon can be many eV wide, and another zero could have counted. Its energy hasn't been tested against measurement."], "structure": {"cell": {"a": 4.498, "c": 10.235}, "sites": [["La", "2g", 0, 0.5, 0.2519], ["Au", "1a", 0, 0, 0], ["Au", "1b", 0.5, 0.5, 0], ["Au", "2g", 0, 0.5, 0.6289], ["Zn", "1c", 0.5, 0.5, 0.5], ["Zn", "2g", 0, 0.5, 0.8748], ["Ge", "1d", 0, 0, 0.5]], "relaxed_in": "r²SCAN", "starting_structure": "a calculated one from the Alexandria database"}, "values": {"unscreened_plasma_energy_of_free_electrons_eV": 3.91, "least_unscreened_plasma_energy_over_polarisations_eV": 2.11, "polarisation_of_plasmon_and_onset": "across c", "lowest_plasmon_eV": 11.71, "interband_onset_eV": null, "reflectance_percent": {"450 nm": 57, "550 nm": 64, "633 nm": 64, "650 nm": 63}, "permittivity_at_633_nm": {"ε1": -9.3, "ε2": 22}, "dip_in_reflectance": {"wavelength_nm": 690, "reflectance_percent": 62}, "interband_ε2": {"0.5 eV": 108, "0.75 eV": 61, "1 eV": 44, "1.25 eV": 27, "1.5 eV": 22, "2 eV": 21, "3 eV": 7.1, "5 eV": 7.5}, "plasmonic_quality_−ε1/ε2_at_633_nm": 0.43, "colour_CIELAB": {"L*": 84, "a*": 0, "b*": 7, "C*": 7}, "sunlight_absorbed_by_an_opaque_piece_percent": 34, "daylight_through_a_10_nm_film_percent": 28, "width_of_hyperbolic_range_eV": 0.0, "absorption_of_a_small_sphere_in_water_um2_per_um3": {"400 to 700 nm": 23, "700 to 1350 nm": 4.9}, "mean_interband_ε2_from_800_to_2500_nm": 48}, "ground_state": {"method": "r²SCAN", "program": "dft", "energy_above_hull_meV_per_atom": 56, "magnetic_order": "none"}, "notes_on_the_results": {"notes": ["The free electrons' plasma energy is 3.91 eV (4.5 across c and 2.1 along c). The plasmon is given for light polarised across c, where the crystal conducts best. That polarisation's ε₁ first rises through zero at 3.62 eV, but with an ε₂ of 6.2 that is too damped to count as a plasmon. The lowest zero that is sharp, or has little loss, is the plasmon at 11.71 eV.", "For light polarised across c, the ε₂ of the transitions between bands is already over 1 at 0.3 eV, the lowest energy that is looked at, so no onset is given. A clear window, in which it stays under 1 just above the plasmon, is looked for only where the plasmon lies under 5 eV.", "At 633 nm, depending on the polarisation, it reflects 65% across c and 62% along c, a contrast of 3 points.", "Between 0.5 and 5 eV, a small sphere of it in water absorbs with its most prominent peak at 3.44 eV, where its cross-section for each volume is 50 μm² per μm³ and ε is −1.7 + 6.0i for the polarisation that absorbs most. By 5 eV that cross-section has risen further, to 66. The sphere's plasmon needs ε₁ near −3.5 and a small ε₂.", "From 3.98 eV to 5.08 eV, ε₁ is negative for one polarisation and positive for another, and that is the widest of several such stretches. But to count as hyperbolic it has to be larger in size than ε₂ in both, and no such range is 0.05 eV wide. Within that stretch it comes nearest at 4.85 eV, where ε is −1.4 + 7.0i across c and 1.9 + 9.3i along c."]}, "run_times": {"this_property": ["r²SCAN single point with independent-particle optics (10 atoms, 294 k-points, 147-point k-mesh for the optics, 162 bands, k·p interpolation between the k-points): 1.9 min on 4 vCPUs (AMD EPYC)."]}}